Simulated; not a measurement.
{"material": "I4/mcm Fe₂B(211) on Fm-3m La(100)", "family": "joints between two conductors", "design": {"substrate": "La Fm-3m", "film": "Fe2B", "fit": 1}, "method": "One abrupt interface between two stoichiometric slabs in vacuum, at 0 K, with the film strained to the substrate. Indices are on the axes of each space group's standard setting. Each crystal was relaxed beforehand in r²SCAN+rVV10 in VASP. The learned potential PET-MAD ranked its faces and endings, and with D3 chose the arrangement, and but for magnetic metals and some other magnets set the film's thinning and inner displacements and each slab's far face, which DFT holds as they are. r²SCAN+rVV10 in our DFT code (PAW, 480 eV, dipole correction) relaxed up to 6 Å on each side of the interface, and the same atoms of each slab alone, for up to three pairs of endings. The values are those of the pair with the highest work of separation less the cost of its two cuts, which is the potential's less what the bare slabs gain in DFT.", "check_against_measurements": {"summary": "The works were compared with published values for 30 pairs. The 6 pairs of solid elements, whose values rest on estimated surface energies, were 0.27 J/m² off (root mean square), but the 24 of a metal on a carbide, nitride or boride, mostly measured as liquid drops and then raised by 28% (the median by which the solid metals' calculated surface energies exceed their liquids' measured surface tensions), were 1.3 J/m² too high on average, and their differences hardly beat predicting none (1.15 against 1.26 J/m²). The work functions of 41 faces, nearly all of elements, were 0.31 eV off, and 0.11 eV too low on average. Works between other compounds, and the distance, are unchecked. About a fifth of the library was added after this comparison: most of its magnets, ordered alloys and semimetals, every crystal of over 24 atoms, and those with Pr, Nd or a noble gas.", "properties": {"work of separation": {"bar": "missed, with an error in a change of 1.18 J/m², against a bar of 0.45 and 1.44 for predicting no change", "least_change_taken_as_resolved": "1.45 J/m²"}, "contact potential": {"bar": "missed, with an error in a change of 0.41 eV, against a bar of 0.30 and 0.82 for predicting no change", "least_change_taken_as_resolved": "0.45 eV"}}}, "warnings": ["Nothing tests how far the two crystals would react in time, or whether this interface could be grown. Other faces, endings or oxygen contents can give very different values."], "substrate": {"formula": "La", "space_group": "Fm-3m", "lattice_lengths_A": [5.255, 5.255, 5.255], "face": "(100)", "cells_in_the_ending": 1, "outer_planes_before_relaxing": "La, La at 2.6 Å", "bare_work_function_eV": 2.82}, "film": {"formula": "Fe2B", "space_group": "I4/mcm", "lattice_lengths_A": [5.081, 5.081, 4.226], "face": "(211)", "cells_in_the_ending": 1, "outer_planes_before_relaxing": "FeB, Fe₂ at 0.5 Å, FeB at 0.9 Å, FeB at 2.1 Å", "on_the_relaxed_bare_face": "each element's outermost atom lies at a depth of 0.0 Å for B and 0.1 Å for Fe", "note": "The lattice lengths are the unstrained crystal's, and the bare levels the strained film's.", "bare_work_function_eV": 4.77}, "fit": "2 cells of Fe₂B(211) on 4 of La(100), with [11-3] along [011], in 55.2 Å² and 92 atoms; the film is strained by +2.0% and −0.7% in the plane and −0.7% along its normal", "values": {"work_of_separation_J_per_m2": 3.18, "shortest_distance_across_A": 2.75, "contact_potential_eV": 1.95}, "standard_errors": {}, "definitions": {"work_of_separation_J_per_m2": "The energy to part the interface into two relaxed slabs, with the film still strained.", "shortest_distance_across_A": "The shortest distance between an atom of the substrate and one of the film.", "contact_potential_eV": "The film's work function less the substrate's, on the bare faces that join."}, "search": ["the learned potential PET-MAD, with D3's dispersion, relaxed 32 placings, and has a work of separation of 3.82 J/m² for this one", "Fe₂B ends, before relaxing and in one cell of its face, in FeB, Fe₂ at 0.5 Å, FeB at 0.9 Å, FeB at 2.1 Å", "the potential has no spin, and was given Cr in place of Fe", "in the search, ferromagnetic Fe₂B kept its bulk's structure throughout"], "other_endings": [], "bonding": "shortest distance across 2.75 Å (Fe–La, the film's atom first); contacts within 1.17 times their covalent radii and 0.7 Å of both atoms' shortest: Fe–La 25.4 per nm² at 2.75–3.43 Å, B–La 10.9 per nm² at 2.76–3.00 Å", "structure": {"cell_A": [[-7.431, 0.0, 0.0], [-3.716, -7.431, 0.0], [0.0, 0.0, 38.4]], "symbols": "La La La La La La La La La La La La La La La La La La La La B Fe Fe Fe Fe B B Fe Fe Fe Fe B B Fe Fe Fe Fe B B Fe Fe Fe Fe B B Fe Fe Fe Fe B B Fe Fe Fe Fe B B Fe Fe Fe Fe B B Fe Fe Fe Fe B B Fe Fe Fe Fe B B Fe Fe Fe Fe B B Fe Fe Fe Fe B B Fe Fe Fe Fe B", "substrate_atoms": 20, "positions_from_the_learned_potential_A": [[-7.43, -3.74, 7.58], [-5.57, -1.87, 9.93], [-7.43, -3.72, 12.65], [-5.81, -1.94, 14.95], [-6.58, -3.79, 18.04], [-3.71, -3.74, 7.58], [-1.85, -1.87, 9.93], [-3.72, -3.72, 12.65], [-2.12, -1.72, 15.26], [-2.84, -3.67, 17.89], [-3.71, -0.02, 7.58], [-5.57, -5.58, 9.93], [-7.43, -7.43, 12.65], [-5.34, -5.4, 14.95], [-4.51, -0.02, 17.92], [-7.43, -0.02, 7.58], [-9.28, -5.58, 9.93], [-3.72, -7.43, 12.65], [-9.02, -5.57, 15.28], [-0.79, -0.01, 18.03], [-2.86, -1.32, 30.82], [-6.58, -0.75, 30.65], [-7.81, -7.04, 30.32], [-5.34, -7.04, 30.32], [-4.71, -2.18, 29.99], [-6.56, -5.32, 29.83], [-6.55, -1.9, 28.83], [-2.83, -1.33, 28.67], [-0.35, -0.18, 28.34], [-5.3, -0.18, 28.33], [-6.54, -6.47, 28.0], [-4.68, -2.18, 27.84], [-2.8, -2.47, 26.85], [-6.51, -1.9, 26.68], [-4.03, -0.76, 26.35], [-1.56, -0.76, 26.35], [-4.65, -3.33, 26.02], [-6.5, -6.48, 25.85], [-4.63, -6.76, 24.86], [-2.77, -2.48, 24.69], [-5.86, -5.05, 24.36], [-5.24, -1.34, 24.36], [-2.76, -0.19, 24.03], [-4.61, -3.34, 23.87], [-8.31, -7.34, 22.87], [-4.59, -6.77, 22.71], [-3.97, -1.91, 22.38], [-7.07, -5.63, 22.37], [-6.44, -0.77, 22.04], [-2.72, -0.2, 21.88], [-0.85, -0.49, 20.89], [-8.28, -7.35, 20.72], [-5.8, -6.2, 20.39], [-5.18, -2.49, 20.39], [-2.69, -1.34, 20.06], [-6.41, -0.77, 19.89], [-8.44, -5.03, 30.82], [-4.72, -4.47, 30.65], [-2.24, -3.32, 30.32], [-7.19, -3.32, 30.32], [-10.28, -5.89, 29.99], [-0.99, -1.61, 29.83], [-4.69, -5.61, 28.83], [-8.4, -5.04, 28.67], [-5.92, -3.9, 28.34], [-3.45, -3.9, 28.33], [-8.39, -2.75, 28.0], [-10.25, -5.9, 27.84], [-8.38, -6.19, 26.85], [-4.66, -5.62, 26.68], [-9.6, -4.47, 26.35], [-7.13, -4.47, 26.35], [-10.22, -7.04, 26.02], [-8.36, -2.76, 25.85], [-6.49, -3.05, 24.86], [-8.34, -6.2, 24.69], [-7.72, -1.33, 24.36], [-3.38, -5.05, 24.36], [-8.33, -3.91, 24.03], [-10.19, -7.05, 23.87], [-2.74, -3.62, 22.87], [-6.45, -3.06, 22.71], [-9.54, -5.63, 22.38], [-1.49, -1.91, 22.37], [-4.58, -4.48, 22.04], [-8.3, -3.91, 21.88], [-6.42, -4.2, 20.89], [-2.71, -3.63, 20.72], [-7.65, -2.49, 20.39], [-3.32, -6.2, 20.39], [-8.27, -5.06, 20.06], [-4.55, -4.49, 19.89]], "relaxed_positions_A": [[-7.43, -3.74, 7.58], [-5.57, -1.87, 9.93], [-7.43, -3.72, 12.65], [-5.61, -1.81, 15.18], [-6.52, -3.77, 18.01], [-3.71, -3.74, 7.58], [-1.85, -1.87, 9.93], [-3.72, -3.72, 12.65], [-1.9, -1.85, 15.15], [-2.82, -3.68, 18.04], [-3.71, -0.02, 7.58], [-5.57, -5.58, 9.93], [-7.43, -7.43, 12.65], [-5.55, -5.58, 15.11], [-4.37, -0.01, 18.05], [-7.43, -0.02, 7.58], [-9.28, -5.58, 9.93], [-3.72, -7.43, 12.65], [-9.26, -5.59, 15.18], [-0.63, -0.01, 17.97], [-2.89, -1.32, 30.87], [-6.6, -0.75, 30.71], [-7.83, -7.04, 30.38], [-5.36, -7.04, 30.37], [-4.73, -2.18, 30.04], [-6.59, -5.32, 29.88], [-6.57, -1.9, 28.89], [-2.86, -1.33, 28.72], [-0.37, -0.18, 28.39], [-5.33, -0.18, 28.39], [-6.56, -6.47, 28.06], [-4.7, -2.18, 27.89], [-2.83, -2.47, 26.9], [-6.54, -1.9, 26.73], [-4.06, -0.76, 26.4], [-1.58, -0.76, 26.4], [-4.67, -3.33, 26.07], [-6.53, -6.48, 25.91], [-4.65, -6.77, 24.91], [-2.81, -2.48, 24.73], [-5.89, -5.07, 24.41], [-5.27, -1.31, 24.41], [-2.77, -0.18, 24.1], [-4.72, -3.32, 23.95], [-8.26, -7.35, 22.9], [-4.64, -6.8, 22.7], [-4.01, -1.95, 22.42], [-7.08, -5.55, 22.39], [-6.44, -0.77, 22.16], [-2.88, -0.16, 21.99], [-0.66, -0.5, 20.74], [-8.32, -7.38, 20.79], [-5.82, -6.29, 20.42], [-5.08, -2.45, 20.36], [-2.59, -1.32, 20.18], [-6.45, -0.83, 20.06], [-8.46, -5.04, 30.87], [-4.74, -4.47, 30.71], [-2.26, -3.32, 30.38], [-7.22, -3.32, 30.37], [-10.31, -5.89, 30.04], [-1.02, -1.61, 29.88], [-4.72, -5.61, 28.89], [-8.43, -5.04, 28.72], [-5.95, -3.9, 28.39], [-3.47, -3.9, 28.39], [-8.42, -2.75, 28.06], [-10.27, -5.9, 27.89], [-8.4, -6.19, 26.9], [-4.68, -5.62, 26.73], [-9.63, -4.47, 26.4], [-7.16, -4.48, 26.4], [-10.24, -7.05, 26.07], [-8.38, -2.76, 25.91], [-6.51, -3.05, 24.91], [-8.38, -6.2, 24.73], [-7.75, -1.36, 24.42], [-3.42, -5.02, 24.41], [-8.34, -3.9, 24.1], [-10.3, -7.03, 23.96], [-2.69, -3.63, 22.9], [-6.5, -3.08, 22.7], [-9.58, -5.67, 22.43], [-1.51, -1.84, 22.39], [-4.58, -4.49, 22.16], [-8.45, -3.88, 21.99], [-6.24, -4.22, 20.76], [-2.75, -3.66, 20.79], [-7.69, -2.57, 20.43], [-3.22, -6.16, 20.38], [-8.2, -5.04, 20.19], [-4.62, -4.54, 20.04]], "largest_force_eV_per_A": 0.052}, "run_times": ["structure search with the learned potential PET-MAD and D3 (92 atoms): 120 s on 16 vCPUs (Intel Xeon).", "r²SCAN+rVV10 relaxation of a slab in our DFT code, 2 runs (72 to 92 atoms): 216 to 1,569 s each on 16 vCPUs (AMD EPYC, Intel Xeon).", "r²SCAN+rVV10 single point of a slab in our DFT code (92 atoms): 504 s on 60 vCPUs (Intel Xeon).", "r²SCAN+rVV10 relaxation of a slab in our DFT code (20 atoms): 270 s on 16 vCPUs (Intel Xeon).", "r²SCAN+rVV10 single point of a slab in our DFT code, 2 runs (20 to 72 atoms): 60 to 280 s each on 16 vCPUs (Intel Xeon).", "r²SCAN+rVV10 single point of a slab in our DFT code, with no result as it passed its time limit: 24,004 s on 16 vCPUs (Intel Xeon)."]}